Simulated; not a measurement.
{"title": "NH₃(g) → NH₂* + H*, at an atom of a step's edge and the lower terrace's nearest (bare Si and bare C) on otherwise H-covered 4H-SiC(000-1) with bilayer steps", "sort": "dissociative adsorption", "process": "epitaxy on 4H-SiC from the vapour, or its doping, pretreatment or contamination", "equation": "NH₃(g) → NH₂* + H*", "surface": "H-covered 4H-SiC(000-1) with bilayer steps: the face that ends in C, with a strip of the top bilayer, four zigzag chains wide, that runs along ⟨11-20⟩ and repeats every eight. The slab is two atomic layers thinner between the strips. The site is at the edge that ends in atoms with one dangling bond each. At the other edge, a top atom of Si is bonded to the lower terrace, and one of C bears two H. The terraces are far narrower than an off-axis wafer's, and only one of the polytype's two sorts of bilayer is on top. Each dangling bond bears H, except at the reacting site. The site is an atom of a step's edge and the lower terrace's nearest (Si and C), which are bare. What it costs to uncover a site isn't counted. In the equation, * marks a group on the surface.", "molecules": ["ammonia"], "series": [{"series": "dissociative adsorption, as the reaction changes (crystal: 4H-SiC; face: (000-1) with bilayer steps; cover of the other sites: H; at an atom of a step's edge and the lower terrace's nearest (bare Si and bare C))", "what_changes": "the reaction", "here": "NH₃(g) → NH₂* + H*"}, {"series": "dissociative adsorption, as the face changes (reaction: NH₃(g) → NH₂* + H*; crystal: 4H-SiC; cover of the other sites: H; site: an atom of a step's edge and the lower terrace's nearest)", "what_changes": "the face", "here": "(000-1) with bilayer steps, at an atom of a step's edge and the lower terrace's nearest (bare Si and bare C)"}, {"series": "dissociative adsorption, as the site changes (reaction: NH₃(g) → NH₂* + H*; crystal: 4H-SiC; face: (000-1) with bilayer steps; cover of the other sites: H)", "what_changes": "the site", "here": "at an atom of a step's edge and the lower terrace's nearest (bare Si and bare C)"}], "method": {"slab": "The slab has 6 atomic layers, and was built at the bulk's r²SCAN+rVV10 lattice constants. Its lowest two layers are held, as is the underside's ending of H. The top's reconstruction and cover were chosen, and weren't tested against others. For this record DFT relaxed all but the 96 held atoms of the slab's 230 (Si₈₀C₈₀H₇₀), in a periodic cell of 12.30 by 21.30 Å at 90° (2.62 nm²) that is 22.5 Å high.", "dft": "Plane-wave PAW DFT in our DFT code, with a cutoff of 510 eV (around which the plane waves fade out), the single k-point (0.25, 0.25), Gaussian smearing of 0.02 eV and a dipole correction. Each gas is one molecule in a box, at the same cutoff. Structures were converged on r²SCAN+rVV10's own forces, to 0.03 eV/Å unless a doubt says otherwise, by our optimiser, in which a learned potential only chooses the next point. Each energy is then a single point with a search for lower electronic states, magnetic ones included. The values in HSE06-D3(BJ), rev-vdW-DF2 and RPBE are such single points on r²SCAN+rVV10's structures, and not those methods' own minima or saddles. RPBE has no dispersion term, so can put a state that dispersion binds, as it does a large adsorbed molecule, far too high.", "search": "Paths were searched with the potential PET-MAD (PET-MAD-S 1.6, learned from r²SCAN without spin), with D3(BJ) added. From 2 choices of reacting atoms it relaxed 95 poses with the bonds half made, tried to climb from 2 of them to saddles, and drove the bonds from 10 other starts, and found 6 paths, repeats included. The choices were of these sorts: NH₂ goes to the Si atom and H to the C atom; NH₂ goes to the C atom and H to the Si atom. DFT puts this surface lowest with opposed spins on its two bare atoms, but the potential knows no spin and searched on the closed shell's structure, so a radical's route could have been missed. 2 of the lowest paths were then tried in DFT. The record gives one that runs downhill from the gas if there is one, and otherwise the lowest, preferring those without side reactions. A lower path, or another reaction altogether, may exist. Any barrier between the gas and the path's start wasn't searched for in DFT.", "zero_point_terms": "They are harmonic, from the vibrations of 14 atoms at and around the reacting bonds, with all the others held. Each is for r²SCAN+rVV10's own states, and needn't suit a method whose value is between others."}, "known_errors": ["This sort of step missed our check against measurements. Against 3 measured activation energies of hydrides' and HCl's sticking on Si(001) and Ge(001), with zero-point terms added and the lowest of our mechanisms for each, r²SCAN+rVV10 was off by 0.33 eV on average (98% of their mean size), and too low in each. On the same structures the error was 0.26 eV (77%) in HSE06-D3(BJ), 0.21 eV (62%) in rev-vdW-DF2, 0.19 eV (57%) in RPBE. An apparent activation energy of sticking is only a rough measure of the saddle's energy from the gas.", "In 94 random steps of this kind, a second search with two to four times the tries found a path more than 0.1 eV lower, or one with no barrier, in 6, where barriers averaged 1.0 eV. Six slower ones hadn't ended, and neither search can find a mechanism that wasn't among its routes.", "On our structures, mostly of non-metals, VASP's single points repeated 133 of r²SCAN+rVV10's barriers to 0.008 eV on average (1% of their mean size), and 159 reaction energies to 0.012 eV (1%). A finer k-mesh moved such values by under 0.01 eV on average (under 1%), and by 0.17 eV at most.", "Energies are electronic ones, extrapolated to no smearing, with no zero-point, thermal or entropy terms and no spin–orbit coupling. They hold for this slab and coverage, and the slab's size wasn't varied for this case."], "reacting_bonds": {"site_and_mechanism": "NH₂ goes to the Si atom and H to the C atom", "bonds_to_form": ["N231–Si19", "H232–C42"], "bonds_to_break": ["N231–H232"]}, "outcome": "No barrier was found along this path. DFT followed it downhill to the reacted state. It starts 0.19 eV below the reactants apart, with the gas's nearest atom 2.5 Å from one of the surface's. That took a rough scan of the bonds' lengths out of a shallow minimum, which rose by no more than 0.01 eV.", "values": [{"quantity": "barrier from the path's start to its end", "definition": "No saddle was found, in r²SCAN+rVV10. The other methods didn't test that.", "eV": {"r²SCAN+rVV10": 0.0}}, {"quantity": "adsorption energy", "definition": "The energy of the path's start less that of the reactants apart. It's negative where the gas binds, before it reacts. Only places near the reacting sites were searched.", "eV": {"r²SCAN+rVV10": -0.19, "HSE06-D3(BJ)": -0.21, "rev-vdW-DF2": -0.2, "RPBE": -0.03}, "agreement": "The slab's 3 methods with dispersion agree on the sign, and span 0.02 eV, or 11% of r²SCAN+rVV10's value.", "zero_point_term_to_add_eV": {"r²SCAN+rVV10": 0.02}}, {"quantity": "reaction energy", "definition": "The energy of the path's end less that of the reactants apart. It's negative where the step releases energy. The product is the minimum in which this path ends, and may not be the lowest.", "eV": {"r²SCAN+rVV10": -3.95, "HSE06-D3(BJ)": -4.12, "rev-vdW-DF2": -3.82, "RPBE": -3.23}, "agreement": "The slab's 3 methods with dispersion agree on the sign, and span 0.30 eV, or 8% of r²SCAN+rVV10's value. RPBE, without dispersion, has the same sign as r²SCAN+rVV10.", "zero_point_term_to_add_eV": {"r²SCAN+rVV10": 0.1}}], "states": {"about": "All of these are r²SCAN+rVV10's, unless a key names another method. An atom's number is its place in the cell, and a bonded neighbour is any atom within about 1.3 times the sum of the covalent radii, which at a saddle can be a mere contact. Energies count from the surface before the step, with any arriving gas far away. Stiff vibrations are the harmonic ones above 1300 cm⁻¹, of the atoms around the reacting bonds alone. Atoms' moments are Hirshfeld's. A slab's gap and edges are those of the whole thin slab at its k-points, surface states and underside included, so they aren't the material's own. Those points omit Γ, so they can overstate even the slab's gap, and serve only to compare states. Where a molecule has no bound empty level, its LUMO is a state of its box. The dipole is the whole cell's, and is positive where its positive end is on top.", "in_order": [{"state": "the surface before the step", "is": "a minimum", "stiff_vibrations_per_cm": [3015, 3017], "bonded_neighbours_Å": {"Si19": "C2 1.87, C47 1.87, C3 1.87", "C42": "Si75 1.83, Si74 1.84, Si70 1.84"}, "bader_charges_e": {"Si19": 2.2, "C42": -2.34}, "moments_muB": {"cell": 0.0, "C42": -0.54, "Si19": 0.52}, "gap_eV": {"r²SCAN+rVV10": 0.94, "HSE06-D3(BJ)": 1.42}, "band_edges_from_the_vacuum_eV": {"r²SCAN+rVV10": {"highest_filled": -3.8, "lowest_empty": -2.86}, "HSE06-D3(BJ)": {"highest_filled": -4.03, "lowest_empty": -2.61}}, "dipole_e_Å": 2.48}, {"state": "the arriving gas", "is": "a molecule of NH₃", "lengths_Å": {"N231–H232": 1.01}, "stiff_vibrations_per_cm": [1670, 1671, 3473, 3592, 3595], "bonded_neighbours_Å": {"N231": "H232 1.01, H233 1.01, H234 1.01", "H232": "N231 1.01"}, "bader_charges_e": {"N231": -1.05, "H232": 0.35}, "homo_lumo_gap_eV": {"r²SCAN+rVV10": 6.23, "HSE06-D3(BJ)": 6.76}}, {"state": "the path's start", "is": "a minimum", "energy_eV": -0.19, "lengths_Å": {"N231–Si19": 3.52, "H232–C42": 3.93, "N231–H232": 1.02}, "stiff_vibrations_per_cm": [1652, 1657, 3018, 3029, 3434, 3553, 3582], "bonded_neighbours_Å": {"Si19": "C2 1.86, C47 1.86, C3 1.87", "C42": "Si75 1.83, Si74 1.84, Si70 1.85", "N231": "H234 1.01, H233 1.01, H232 1.02", "H232": "N231 1.02"}, "bader_charges_e": {"Si19": 2.23, "C42": -2.35, "N231": -1.07, "H232": 0.36, "sum over the atoms from the gas": -0.02}, "moments_muB": {"cell": 0.0, "C42": -0.53, "Si19": 0.47}, "gap_eV": {"r²SCAN+rVV10": 0.89, "HSE06-D3(BJ)": 1.36}, "dipole_e_Å": 2.49}, {"state": "the path's end", "is": "a minimum", "energy_eV": -3.95, "lengths_Å": {"N231–Si19": 1.72, "H232–C42": 1.1, "N231–H232": 2.63}, "stiff_vibrations_per_cm": [1561, 3009, 3009, 3038, 3569, 3667], "bonded_neighbours_Å": {"Si19": "N231 1.72, C2 1.86, C3 1.86, C47 1.91", "C42": "H232 1.10, Si70 1.87, Si74 1.87, Si75 1.87", "N231": "H234 1.01, H233 1.01, Si19 1.72", "H232": "C42 1.10"}, "bader_charges_e": {"Si19": 3.0, "C42": -2.2, "N231": -1.57, "H232": 0.01, "sum over the atoms from the gas": -0.8}, "gap_eV": {"r²SCAN+rVV10": 3.29, "HSE06-D3(BJ)": 3.9}, "dipole_e_Å": 2.5}]}, "structures": {"about": "Positions in Å of the reacting groups and the atoms that hold them, with the vacuum along +z. The slab is periodic in its plane, so two bonded atoms may be printed a cell apart. The minima and saddles are r²SCAN+rVV10's.", "the path's start": "C2 4.60 9.72 13.12; C3 7.68 9.70 13.12; Si19 6.13 8.88 12.47; C42 4.62 6.23 10.48; C47 6.15 8.89 10.60; Si70 4.61 4.45 10.02; Si74 3.07 7.11 10.02; Si75 6.16 7.11 10.01; N231 5.24 7.04 15.33; H232 5.06 6.87 14.34; H233 4.53 6.53 15.84; H234 6.13 6.58 15.53", "the path's end": "C2 4.60 9.75 13.12; C3 7.70 9.75 13.12; Si19 6.15 8.87 12.58; C42 4.61 6.21 10.57; C47 6.15 8.87 10.67; Si70 4.61 4.44 10.00; Si74 3.07 7.10 10.00; Si75 6.15 7.11 10.01; N231 6.15 7.38 13.44; H232 4.60 6.19 11.67; H233 5.32 6.83 13.57; H234 6.99 6.83 13.56"}, "run_times": ["relaxations with the learned potential PET-MAD and D3(BJ) (230 atoms): 41 s on 8 vCPUs (Intel Xeon).", "r²SCAN+rVV10 relaxation in our DFT code, with the learned potential PET-MAD choosing the steps, 5 runs (230 to 234 atoms): 83 to 1,252 s each on 16 vCPUs (AMD EPYC).", "r²SCAN+rVV10 single point in our DFT code, with a search for lower electronic states, 7 runs (230 to 234 atoms): 181 to 419 s each on 16 vCPUs (AMD EPYC).", "search for the step's paths with the learned potential PET-MAD and D3(BJ) (234 atoms): 4,769 s on 16 vCPUs (Intel Xeon).", "r²SCAN+rVV10 relaxation of a molecule in our DFT code, with the learned potential PET-MAD choosing the steps (4 atoms): 12 s on 8 vCPUs (AMD EPYC).", "r²SCAN+rVV10 single point of a molecule in our DFT code, with a search for lower electronic states (4 atoms): 13 s on 8 vCPUs (AMD EPYC).", "r²SCAN+rVV10 search for saddles and their ends in our DFT code, with the learned potential PET-MAD choosing the steps (234 atoms): 3,175 s on 16 vCPUs (AMD EPYC).", "rev-vdW-DF2 single point of a molecule in our DFT code, with a search for lower electronic states (4 atoms): 10 s on 8 vCPUs (AMD EPYC).", "RPBE single point of a molecule in our DFT code, with a search for lower electronic states (4 atoms): 6 s on 8 vCPUs (AMD EPYC).", "HSE06-D3(BJ) single point of a molecule in our DFT code, with a search for lower electronic states (4 atoms): 11 s on 8 vCPUs (AMD EPYC).", "rev-vdW-DF2 single point in our DFT code, with a search for lower electronic states (230 atoms): 213 s on 16 vCPUs (AMD EPYC).", "RPBE single point in our DFT code, with a search for lower electronic states (230 atoms): 167 s on 16 vCPUs (AMD EPYC).", "HSE06-D3(BJ) single point in our DFT code, with a search for lower electronic states (230 atoms): 27 s on one H200.", "rev-vdW-DF2 single points on 2 structures in our DFT code, with a search for lower electronic states (234 atoms): 327 s on 16 vCPUs (AMD EPYC).", "RPBE single points on 2 structures in our DFT code, with a search for lower electronic states (234 atoms): 308 s on 16 vCPUs (AMD EPYC).", "HSE06-D3(BJ) single points on 2 structures in our DFT code, with a search for lower electronic states (234 atoms): 56 s on one H200.", "r²SCAN+rVV10 force constants by finite differences in our DFT code, 3 runs (230 to 234 atoms): 1,800 to 5,011 s each on 16 vCPUs (AMD EPYC).", "r²SCAN+rVV10 force constants by finite differences in our DFT code (4 atoms): 40 s on 8 vCPUs (AMD EPYC)."]}